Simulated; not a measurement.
{"formula": "Ca2In6Sn", "space_group": "P-3m1", "property": "Bader charges", "method": {"name": "r²SCAN, with Bader's analysis of the density", "program": "our DFT code", "known_error": "In our tests on over 100 crystals, our DFT code's and VASP's mean charges of an element differed by 0.01 e in the median, and by about 0.3 e at most, in perchlorates, where our DFT code's match a calculation with all the electrons."}, "notes": ["A Bader charge is not an oxidation state: in a salt it's usually smaller, and in an alloy it also counts how the atoms share the space.", "Our own script averages the atoms' charges, and gives any maximum of the density on a bond between two like atoms of a non-metal or metalloid to those atoms.", "Electrons between the atoms, as in an electride, count as an atom's unless the density has a maximum there.", "The values leave out spin–orbit coupling.", "The remaining notes are on the crystal's structure and ground state.", "r²SCAN puts grey tin, the reference for Sn, about 0.1 eV per atom too far below white tin, the metal (against the real difference in Mehl et al., arXiv:2010.07168). So a metal's formation energy can be about 0.1 eV too high for each Sn atom, as our fit to measured intermetallics also finds, with a wide scatter. That changes its energy above the hull only where elemental Sn is a competing phase."], "values": {"mean_charges_e": {"Ca": 1.38, "In": -0.39, "Sn": -0.41}, "mean_basin_volumes_Å3": {"Ca": 17.1, "In": 30.3, "Sn": 30.8}}, "structure": {"cell": {"a": 6.636, "c": 6.477}, "sites": [["Ca", "2d", "1/3", "2/3", 0.1367], ["In", "6i", 0.1811, 0.8189, 0.6685], ["Sn", "1a", 0, 0, 0]], "relaxed_in": "r²SCAN", "starting_structure": "a calculated one from the Alexandria database"}, "ground_state": {"method": "r²SCAN", "program": "our DFT code", "energy_above_hull_meV_per_atom": 75, "magnetic_order": "none"}, "run_times": {"this_property": ["Our DFT code, r²SCAN single point with Bader charges (9 atoms, 486 k-points): 37 s on 4 vCPUs (Intel Xeon)."]}}